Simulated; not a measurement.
{"formula": "Mg2Ge", "space_group": "Fm-3m", "property": "doping limits", "method": {"name": "r²SCAN supercells of the charged native defects, at one k-point, corrected for their size, and set against HSE06's band edges", "program": "VASP 6.6.1, with our DFT code for the band edges and the permittivity, and pydefect 0.10.1 for the correction", "known_error": "Where two crystals' limits differed by 0.75 eV or more, the one with the lower value had reached the higher measured carrier density in 26 of 26 p-type pairs, mostly against three oxides, and 36 of 47 n-type ones, and in wide gaps the limits can be too hopeful by 0.7 eV or more."}, "notes": ["The limits are from vacancies of Mg and Ge; interstitial Mg and Ge; the antisites Ge on Mg and Mg on Ge. Net charges are in brackets, with any spin. With its electrons paired, each is taken at its usual charges, or, if it has none, at growing charges of both signs, up to one that is too great for it, and beyond 4 only as far as its ions' full charges lead. Unpaired electrons are tried where one of those states has a level for them. A listed state needn't be the defect's stable one anywhere in the gap, and at a high charge may include carriers that the host traps beside it. The supercell has 48 atoms, and its images lie 11.0 Å apart. There, at one mean-value k-point, away from Γ, VASP relaxed 30 defect structures with PBEsol, and then, with r²SCAN, each defect's best at each charge that it held. A relaxation stops, often at its first step in the second functional, once it is predicted to gain under 4 meV more in the first or 8 meV in the second, and that gain is counted. One that runs out of steps may have up to 50 meV left. The size correction (after Kumagai and Oba) uses a static permittivity of 19.6.", "A limit is the Fermi level at which the first of these native defects costs nothing, and says nothing of whether a dopant dissolves or is shallow."], "caution": "The crystal's structure or ground state is in some doubt; see the notes after the results.", "values": {"host_band_gap_eV": 0.51, "p_type_limit_above_valence_band_eV": -0.58, "n_type_limit_below_conduction_band_eV": -0.65, "growth_for_these_limits": "the best for each doping"}, "structure": {"cell": {"a": 6.367}, "sites": [["Mg", "8c", 0.25, 0.25, 0.25], ["Ge", "4a", 0, 0, 0]], "relaxed_in": "r²SCAN", "starting_structure": "a measured one from the Crystallography Open Database"}, "ground_state": {"method": "r²SCAN", "program": "our DFT code", "energy_above_hull_meV_per_atom": 0, "magnetic_order": "none"}, "notes_on_the_results": {"notes": ["Aligned by the mean electrostatic potential, HSE06's valence-band top lies 0.14 eV below r²SCAN's, and its conduction-band bottom 0.05 eV below r²SCAN's, whose gap is 0.42 eV with the supercell's settings. The chemical potentials are bounded by the crystal's competing phases, calculated in our DFT code with r²SCAN at 0 K. Any lower form of its own formula is ignored.", "p-type limit: −0.58 eV, counted from the valence-band top into the gap, and so inside the band. Only with the Fermi level there would interstitial Mg (2+) cost nothing. This is in the growth that favours p-type doping most, with chemical potentials, counted from the elements at 0 K, of −0.53 eV for Mg and 0.00 eV for Ge, in equilibrium with elemental Ge.", "In that growth, with the Fermi level at the valence-band top, the formation energies, in the order in which the donors would pin it, are 1.16 eV for interstitial Mg (2+), 1.48 eV for interstitial Ge (2+), 1.66 eV for Ge on Mg (2+), 2.55 eV for the Ge vacancy (2+) and 1.41 eV for Ge on Mg (+, spin 1/2). Where a defect costs more at a greater charge, by these energies it never takes that charge with the Fermi level in the gap. Interstitial Mg (2+) has 8 Mg at 2.90 Å and 6 Ge at 3.08 to 3.12 Å.", "n-type limit: −0.65 eV, counted from the conduction-band bottom into the gap, and so inside the band. Only with the Fermi level there would the Mg vacancy (2−) cost nothing. This is in the growth that favours n-type doping most, with chemical potentials, counted from the elements at 0 K, of 0.00 eV for Mg and −1.05 eV for Ge, in equilibrium with elemental Mg.", "In that growth, with the Fermi level at the conduction-band bottom, the formation energies, in the order in which the acceptors would pin it, are 1.30 eV for the Mg vacancy (2−), 2.64 eV for Mg on Ge (2−), 4.87 eV for interstitial Ge (2−), 2.51 eV for Mg on Ge (−, spin 1/2) and 4.74 eV for interstitial Ge (−, spin 1/2). Where a defect costs more at a greater charge, by these energies it never takes that charge with the Fermi level in the gap. Around the Mg vacancy (2−), its 4 nearest Ge (at first 2.76 Å away) move about 0.1 Å outwards, and its 6 nearest Mg (at first 3.18 Å away) move about 0.2 Å inwards.", "The Ge vacancy (4+), the Ge vacancy (3+), interstitial Ge (4+) and interstitial Ge (3+) are left out, since each doesn't hold that charge here, and takes electrons from the valence band or from distant atoms. The Ge vacancy (4−), the Ge vacancy (2−), the Ge vacancy (3−), the Ge vacancy (−), interstitial Ge (4−) and interstitial Ge (3−) are left out, since each doesn't hold that charge here, and gives electrons to the conduction band or to distant atoms. Whether a defect holds a charge was tested only in PBEsol or r²SCAN, so a state that is left out might be held with the Fermi level between r²SCAN's band edge and HSE06's. The p-type limit lies beyond r²SCAN's own band edge, so such a state could pin the Fermi level sooner. A hole or an electron in a wide orbital that is made of a band's own states is taken to move with that band's edge from r²SCAN to HSE06. The formation energies above include that change, which is 0.28 eV for Ge on Mg (2+), 0.14 eV for Ge on Mg (+, spin 1/2), −0.10 eV for interstitial Ge (2−), −0.19 eV for Mg on Ge (2−) and −0.05 eV for Mg on Ge (−, spin 1/2).", "The remaining notes are on the crystal's structure and ground state.", "In r²SCAN, a gap as narrow as this crystal's is often half the real one, or less."]}, "run_times": {"this_property": ["Our DFT code, r²SCAN single point (3 atoms, 5×5×5 k-mesh): 3 s on 4 vCPUs (Intel Xeon).", "Our DFT code, HSE06 single point with band energies (3 atoms, 6×6×6 k-mesh, bands at 1 k-point): 9 s on 16 vCPUs (Intel Xeon).", "Our DFT code, r²SCAN single point with band energies (3 atoms, 7×7×7 k-mesh, bands at 4 k-points): 4 s on 4 vCPUs (Intel Xeon).", "Our DFT code, r²SCAN DFPT Γ-point phonons, permittivity and Born charges with their ground state (3 atoms, 6×6×6 k-mesh, 9×9×9 k-mesh for the density and further k-points of its own for the field's response): 27 s on 4 vCPUs (Intel Xeon).", "pydefect, finite-size charge corrections, 40 runs: 2 to 4 s each on 4 vCPUs (AMD EPYC), summing to 1.7 min.", "Its runs, timed or not, include those on the perfect crystal, and any on an element, but not those behind its hull of competing phases."]}}